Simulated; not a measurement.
{"formula": "SrSn2P2", "space_group": "R-3m", "property": "relaxed structure and formation energy", "method": {"name": "r²SCAN+rVV10", "program": "dft", "known_error": "On compounds with a large volume per atom in our tests, it missed measured formation enthalpies by 0.06 eV per atom and volumes by 1.7% on average. Its competing phases and elements may have used one too. Put on one zero, their energies agreed within 0.13 meV per atom in nine of ten, but about one magnetic run in fifty ended in another state."}, "notes": ["A learned potential took the relaxation's first steps, and DFT finished it. No distortion of lower symmetry was looked for, except any that an order of spins or orbitals brings, so the crystal may be unstable against one.", "The values with spin–orbit coupling rest on a further run, with no atom moved. All the others leave it out.", "The hull is built from a list of measured and predicted phases of these elements, in the same method. Most of those were relaxed by a learned potential and then loosely by DFT, which in a few left the potential's cell as it was.", "Our list of phases has no other structure of this formula, so none was compared."], "caution": "Some of these results are doubtful; see the notes after them.", "values": {"formation_energy_eV_per_atom": -0.623, "energy_above_hull_meV_per_atom": 0, "cohesive_energy_eV_per_atom": 3.82, "band_gap_eV": 0.0, "states_at_fermi_level_per_eV_per_atom": 0.03, "unenhanced_sommerfeld_coefficient_mJ_per_K2_per_mol_of_atoms": 0.07, "density_g_per_cm3": 4.99, "volume_Å3_per_atom": 25.74, "magnetic_order": "none", "formation_energy_with_spin_orbit_eV_per_atom": -0.617, "band_gap_with_spin_orbit_eV": 0.0, "states_at_fermi_level_with_spin_orbit_per_eV_per_atom": 0.03, "dimensions_of_bonding": 3, "is_polar": false, "nearest_neighbours_Å": {"Sn–P": 2.71, "Sr–P": 3.07}, "neighbours": {"Sr": "6 P at 3.07 Å [SrP₆ octahedron, angles 84 to 96°]", "Sn": "3 P at 2.71 Å and 3 Sn at 3.31 Å", "P": "3 Sn at 2.71 Å and 3 Sr at 3.07 Å"}, "lowest_mixture_of_other_formulas": [{"formula": "Sr3Sn2P4", "space_group": "Cmce", "share_of_atoms": 0.36, "formation_energy_eV_per_atom": -0.952, "structure_is_from": "the Materials Project"}, {"formula": "SrP3", "space_group": "C2/m", "share_of_atoms": 0.32, "formation_energy_eV_per_atom": -0.798, "structure_is_from": "the Materials Project"}, {"formula": "Sn", "share_of_atoms": 0.32}], "energy_above_that_mixture_meV_per_atom": -25}, "structure": {"cell": {"a": 4.112, "c": 26.363}, "sites": [["Sr", "3a", 0, 0, 0], ["Sn", "6c", 0, 0, 0.2104], ["P", "6c", 0, 0, 0.4069]], "relaxed_in": "r²SCAN+rVV10", "before_relaxation": {"source": "a calculated one, made by putting other elements into a structure from the Materials Project or the Crystallography Open Database and relaxing it with the learned potential PET-OMat", "space_group": "R-3m", "cell": {"a": 4.128, "c": 27.293}, "sites": [["Sr", "3a", 0, 0, 0], ["Sn", "6c", 0, 0, 0.2122], ["P", "6c", 0, 0, 0.4052]]}}, "notes_on_the_results": {"notes": ["The states at the Fermi level are averaged over about 0.1 eV. Its bands overlap so little that this average may be what gives it most of them, so they and the Sommerfeld coefficient are only rough.", "Through its 6 P, Sr shares edges with 6 Sr and 6 Sn, and corners with 6 Sn. Through its 3 P, Sn shares edges with 3 Sr, and corners with 3 Sr and 6 Sn (Sn–P–Sn 99°).", "The formation energy is relative to fcc Sr (ferromagnetic in r²SCAN+rVV10, unlike the real metal; the moments lower that metal by about 8 meV per Sr atom), grey Sn and black P (measured enthalpies usually start from red P or else from white P, which lies higher).", "The relaxed crystal is itself among the listed phases, one built by analogy with a form of SrSn₂As₂.", "No moments survive from a start with parallel spins.", "Any gap is under 0.05 eV, as the valence and conduction bands touch or nearly do.", "With spin–orbit coupling it has no gap, as the valence and conduction bands overlap by at least 0.02 eV. Without it there is none, as they overlap by at least 0.02 eV. The two overlaps come from different k-points, so a change in them needn't all be the coupling's.", "Its bands, in r²SCAN+rVV10, touch or overlap only slightly, and that functional can close a real gap."]}, "run_times": {"relaxation_and_ground_state": ["The learned potential PET-MAD, first guess at the structure, which DFT may not use (5 atoms): 14 s on 4 vCPUs (AMD EPYC).", "r²SCAN+rVV10 single point, 3 runs (5 atoms): from 7 s (100 k-points, spin-polarised) to 15 s (338 k-points, spin-polarised, light settings) on 4 vCPUs (Intel Xeon), summing to 29 s.", "r²SCAN+rVV10 relaxation, 2 runs (5 atoms): 11 s (392 k-points, 6 steps) and 11 s (722 k-points, 4 steps) on 4 vCPUs.", "r²SCAN+rVV10 single point with band energies, 3 runs (5 atoms, 432 k-points): from 12 s (bands at 14 k-points) to 21 s (bands at 611 k-points) on 4 vCPUs (Intel Xeon), summing to 46 s.", "r²SCAN+rVV10 single point with density of states (5 atoms, 196 k-points, 1,568-point k-mesh for the density of states): 6 s on 4 vCPUs (AMD EPYC 9R45).", "r²SCAN+rVV10+SOC single point with density of states (5 atoms, 196 k-points, 1,568-point k-mesh for the density of states): 25 s on 4 vCPUs (Intel Xeon 6975P-C).", "r²SCAN+rVV10+SOC single point with band energies (5 atoms, 196 k-points, bands at 10 k-points): 7 s on 4 vCPUs (AMD EPYC 9R45).", "Together these used 9.9 vCPU-minutes."]}}